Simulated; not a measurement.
{"formula": "MnFeGaO4", "space_group": "Imma", "property": "dielectric response", "method": {"name": "r²SCAN+U (U = 1.7 eV on Mn and 2.5 eV on Fe) finite displacements for the vibrations and the Born charges, by forces and Berry phases, and HSE06 perturbation theory for the electronic permittivity, at 0 K, in its magnetic order", "program": "dft", "known_error": "In our tests of this method on magnetic insulators in which HSE06 gave a value, most of them with a U, the electronic permittivity was typically 5% from the measured one (12 crystals, whose mean errors reached 10%), and the static one typically 7% (15, many measured at room temperature, whose mean errors reached 21%)."}, "notes": ["Perturbation theory here doesn't take r²SCAN with spin, so the electronic permittivity is HSE06's, on the same structure.", "The indices and the reflectance, at normal incidence, hold well below the gap and above the vibrations, and the polarisability is by Clausius and Mossotti's relation. A single permittivity is a mean over directions, and the single index and the reflectance follow from the mean electronic permittivity. The principal indices are listed lowest first, and the birefringence is their spread.", "Tensors have x along a and y in the plane of a and b, and a Born tensor is that of the atom at its site's listed position, with a row for each direction of the field. An element's sites are numbered in the structure's order.", "The listed frequencies are harmonic, at Γ and transverse, with each degenerate set given once. Stability away from Γ wasn't calculated.", "The remaining notes are on the crystal's structure and ground state.", "In our tests on oxides, the gap in r²SCAN with a U missed measured ones by 0.5 eV on average, and was about as often too wide as too narrow.", "r²SCAN+U can choose the wrong magnetic order, or give one to a crystal that really has none."], "caution": "Some of these results are doubtful; see the notes after them.", "structure": {"cell": {"a": 5.982, "b": 6.015, "c": 8.522}, "sites": [["Mn", "4e", 0, 0.25, 0.6237], ["Fe", "4a", 0, 0, 0], ["Ga", "4c", 0.25, 0.25, 0.25], ["O", "8h", 0, 0.029, 0.2392], ["O", "8i", 0.2278, 0.25, 0.0155]], "relaxed_in": "r²SCAN+U (U = 1.7 eV on Mn and 2.5 eV on Fe)", "starting_structure": "a calculated one from the Materials Project"}, "values": {"static_permittivity": 13.3, "electronic_permittivity": 4.51, "ionic_permittivity": 8.78, "refractive_index": 2.12, "principal_refractive_indices": [2.112, 2.124, 2.137], "birefringence": 0.025, "reflectance_below_the_gap": 0.129, "electronic_polarisability_Å3_per_formula_unit": 9.87, "static_permittivity_tensor": [[11.2, 0, 0], [0, 15.5, 0], [0, 0, 13.1]], "electronic_permittivity_tensor": [[4.51, 0, 0], [0, 4.57, 0], [0, 0, 4.46]], "born_charges_e": [{"site": "Mn", "mean": 2.25, "tensor": [[2.22, 0, 0], [0, 2.27, 0], [0, 0, 2.26]]}, {"site": "Fe", "mean": 3.52, "tensor": [[2.79, 0, 0], [0, 4.31, 0.65], [0, 0.46, 3.45]]}, {"site": "Ga", "mean": 3.14, "tensor": [[3.42, 0, 0.81], [0, 2.79, 0], [0.93, 0, 3.19]]}, {"site": "O1", "mean": -2.18, "tensor": [[-1.92, 0, 0], [0, -2.22, 0.14], [0, 0.06, -2.38]]}, {"site": "O2", "mean": -2.28, "tensor": [[-2.3, 0, 0.02], [0, -2.46, 0], [0.11, 0, -2.07]]}], "infrared_active_frequencies_cm-1": [126, 132, 173, 174, 178, 210, 311, 321, 324, 353, 362, 364, 369, 386, 403, 504, 523, 535, 539, 648], "permittivity_that_each_adds": [0.01, 0.0, 0.01, 0.01, 0.0, 0.02, 2.44, 1.44, 0.69, 0.72, 1.17, 0.31, 0.63, 0.67, 0.08, 0.01, 0.16, 0.17, 0.23, 0.0], "other_optical_frequencies_cm-1": [131, 190, 193, 193, 211, 296, 298, 305, 344, 348, 367, 444, 456, 470, 499, 572, 575, 577, 666], "highest_polar_longitudinal_frequency_cm-1": 649}, "ground_state": {"method": "r²SCAN+U", "program": "dft", "energy_above_hull_meV_per_atom": 8, "magnetic_order": "ferrimagnetic"}, "notes_on_the_results": {"notes": ["Of the 8.78 that the ions add to the mean permittivity, 2.44 comes from the vibration at 311 cm⁻¹ (kinetic energy 43% Fe, 36% O and 15% Mn), 1.44 from that at 321 cm⁻¹ (36% Ga, 28% O, 19% Mn and 17% Fe) and 1.17 from that at 362 cm⁻¹ (47% O, 27% Fe and 22% Ga). The polar vibrations' mean frequency, weighted by what each adds and taken over inverse squares, is 342 cm⁻¹.", "The lowest optical vibration's kinetic energy is 71% Fe and 23% Ga, and the highest one's 100% O.", "Where the gap without exact exchange is narrow or closed, as it is here, HSE06's electronic permittivity can be far off.", "The structure's symmetry forbids piezoelectricity.", "For comparison, the crystal was relaxed again and calculated wholly in PBEsol, with a U of 3.5 eV on Fe and 3.9 eV on Mn. Its volume there is 0.2% larger. Its gap on the k-mesh is then 1.35 eV. That gives a mean electronic permittivity of 5.46 and a static one of 14.9, with the lowest vibration at 116 cm⁻¹. That relaxation, and any run in PBEsol with phonons or Berry phases, count in this record's times, but not in its values."]}, "run_times": {"this_property": ["r²SCAN+U finite-difference Γ-point phonons with their ground state (14 atoms, 144 k-points, spin-polarised): 3.0 min on 16 vCPUs (AMD EPYC).", "r²SCAN+U single point with Berry-phase polarisation, 16 runs (14 atoms, 7×7×7 k-mesh, spin-polarised): 17 s to 1.7 min each on 16 vCPUs, summing to 9.8 min.", "HSE06 single point (14 atoms, 4×4×4 k-mesh, spin-polarised): 28 s on 16 vCPUs (Intel Xeon).", "HSE06 DFPT permittivity and Born charges with their ground state (14 atoms, 4×4×4 k-mesh, further k-points of its own for the field's response, spin-polarised): 3.0 min on 32 vCPUs (AMD EPYC).", "PBEsol+U single point, 2 runs (14 atoms, spin-polarised): 9 s (4×4×4 k-mesh) and 13 s (245 k-points) on 4 vCPUs (Intel Xeon 6975P-C).", "PBEsol+U relaxation (14 atoms, 4×4×4 k-mesh, spin-polarised, 5 steps): 21 s on 4 vCPUs (Intel Xeon Platinum 8488C).", "PBEsol+U single point with band energies, 2 runs (14 atoms, 245 k-points, spin-polarised): 10 s (bands at 4 k-points) and 19 s (bands at 92 k-points) on 4 vCPUs.", "PBEsol+U DFPT Γ-point phonons, permittivity and Born charges with their ground state (14 atoms, 144 k-points, further k-points of its own for the field's response, spin-polarised): 66 s on 16 vCPUs (AMD EPYC).", "Together these used 5.5 vCPU-hours."]}}